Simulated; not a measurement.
{"formula": "C7H16F3NO3S", "space_group": "P-1", "property": "relaxed structure and formation energy", "method": {"name": "r²SCAN+rVV10", "program": "dft", "known_error": "On molecular and organic crystals with hydrogen in our tests, none with a Hubbard U, it put 14 formation energies 0.1 eV per atom below their measured enthalpies, and made volumes 5% too small, on average. Its competing phases and elements may have used any of our builds. Put on one zero, their energies agreed within 0.13 meV per atom in nine of ten, but about one magnetic run in fifty ended in another state."}, "notes": ["The hull is built from a list of measured and predicted phases of these elements, in the same method. Most of those were relaxed by a learned potential and then loosely by DFT, which in a few left the potential's cell as it was.", "The formation energy leaves out zero-point energy, which matters with so much hydrogen, and in our tests those of compounds rich in N–H bonds lay 0.06 to 0.19 eV per atom below their measured enthalpies.", "The cohesive energy is relative to free atoms, and not to free molecules.", "An organic compound can lie far above the hull and still keep, since its bonds change only over high barriers.", "The groups are judged by their atoms' distances, and leave out bonds to metals.", "A label such as C1 counts that element's sites, in the structure's order.", "The formation energy is relative to graphite, H₂ molecules, O₂ molecules, N₂ molecules, orthorhombic S₈ and F₂ molecules.", "Our list of phases has no other structure of this formula, so none was compared.", "In a crystal of molecules, the gap in r²SCAN+rVV10 was typically 35 to 45% narrower than by G₀W₀ in our tests."], "structure": {"cell": {"a": 7.663, "b": 8.558, "c": 8.741, "alpha": 89.52, "beta": 93.59, "gamma": 90.39}, "sites": [["C", "2i", 0.1142, 0.2513, 0.2335], ["C", "2i", 0.218, 0.3997, 0.7462], ["C", "2i", 0.2189, 0.7899, 0.3855], ["C", "2i", 0.2534, 0.7483, 0.1029], ["C", "2i", 0.2842, 0.1212, 0.8306], ["C", "2i", 0.3377, 0.8066, 0.2534], ["C", "2i", 0.355, 0.2855, 0.8111], ["H", "2i", 0.1111, 0.4053, 0.8225], ["H", "2i", 0.1013, 0.8591, 0.3617], ["H", "2i", 0.1315, 0.8113, 0.0787], ["H", "2i", 0.1755, 0.1242, 0.905], ["H", "2i", 0.1644, 0.3626, 0.6334], ["H", "2i", 0.1803, 0.6679, 0.4008], ["H", "2i", 0.2366, 0.0734, 0.7199], ["H", "2i", 0.222, 0.6238, 0.1103], ["H", "2i", 0.2729, 0.517, 0.7351], ["H", "2i", 0.2835, 0.8324, 0.4921], ["H", "2i", 0.335, 0.7679, 0.0067], ["H", "2i", 0.3821, 0.0421, 0.8828], ["H", "2i", 0.379, 0.928, 0.2426], ["H", "2i", 0.4125, 0.328, 0.9203], ["H", "2i", 0.4465, 0.2387, 0.5996], ["H", "2i", 0.4644, 0.6019, 0.3202], ["O", "2i", 0.3507, 0.1428, 0.4311], ["O", "2i", 0.367, 0.4176, 0.3609], ["O", "2i", 0.4407, 0.2173, 0.1761], ["N", "2i", 0.499, 0.2842, 0.7019], ["S", "2i", 0.345, 0.2577, 0.3071], ["F", "2i", 0.0073, 0.2886, 0.3422], ["F", "2i", 0.0702, 0.1082, 0.1824], ["F", "2i", 0.0873, 0.3524, 0.1162]], "relaxed_in": "r²SCAN+rVV10", "before_relaxation": {"source": "a measured one from the Crystallography Open Database", "space_group": "P-1", "cell": {"a": 7.907, "b": 8.817, "c": 8.921, "alpha": 90.96, "beta": 93.39, "gamma": 91.21}, "sites": [["C", "2i", 0.1166, 0.2616, 0.2334], ["C", "2i", 0.228, 0.3951, 0.7488], ["C", "2i", 0.2306, 0.7919, 0.3944], ["C", "2i", 0.2655, 0.7621, 0.118], ["C", "2i", 0.2784, 0.1175, 0.7969], ["C", "2i", 0.3478, 0.8094, 0.268], ["C", "2i", 0.3551, 0.2766, 0.7983], ["H", "2i", 0.1318, 0.3913, 0.813], ["H", "2i", 0.1321, 0.856, 0.3762], ["H", "2i", 0.1608, 0.8181, 0.0996], ["H", "2i", 0.1823, 0.1151, 0.8613], ["H", "2i", 0.1878, 0.3745, 0.6442], ["H", "2i", 0.1929, 0.6856, 0.3993], ["H", "2i", 0.2394, 0.0881, 0.694], ["H", "2i", 0.2391, 0.653, 0.1174], ["H", "2i", 0.2824, 0.4961, 0.757], ["H", "2i", 0.2908, 0.8226, 0.4896], ["H", "2i", 0.343, 0.7844, 0.0391], ["H", "2i", 0.3641, 0.0466, 0.8344], ["H", "2i", 0.3844, 0.9185, 0.2637], ["H", "2i", 0.4008, 0.3028, 0.9026], ["H", "2i", 0.4559, 0.2548, 0.6], ["H", "2i", 0.4661, 0.6164, 0.3102], ["O", "2i", 0.3543, 0.1641, 0.4124], ["O", "2i", 0.3707, 0.4211, 0.3389], ["O", "2i", 0.4184, 0.2154, 0.1602], ["N", "2i", 0.4985, 0.2838, 0.6946], ["S", "2i", 0.3411, 0.2671, 0.2898], ["F", "2i", 0.0261, 0.3047, 0.3427], ["F", "2i", 0.0702, 0.1242, 0.1859], ["F", "2i", 0.0821, 0.3543, 0.1209]]}}, "values": {"formation_energy_eV_per_atom": -0.594, "energy_above_hull_meV_per_atom": 180, "cohesive_energy_eV_per_atom": 4.16, "band_gap_eV": 6.63, "gap_is_direct": false, "least_direct_gap_eV": 6.68, "density_g_per_cm3": 1.46, "volume_Å3_per_atom": 9.23, "magnetic_order": "none", "covalent_groups_of_non_metals_per_formula_unit": {"CF3O3S": 1, "C6H16N": 1}, "dimensions_of_bonding": 0, "is_polar": false, "nearest_neighbours_Å": {"H–N": 1.03, "C–H": 1.09, "C–F": 1.33, "O–S": 1.44}, "neighbours": {"C1": "3 F (1 at 1.33 and 2 at 1.34 Å) and 1 S at 1.84 Å", "C2, C3, C4 and C5": "3 H at 1.09 Å and 1 C at 1.52 Å", "C6 and C7": "1 H at 1.09 Å, 1 N at 1.50 to 1.51 Å and 2 C at 1.52 Å", "H1, H2, H3, H4, H5, H6, H7, H8, H9, H10, H11, H12, H13 and H14": "1 C at 1.09 Å", "H15 and H16": "1 N at 1.03 to 1.04 Å, facing 1 O at 1.78 to 1.80 Å (N–H···O 171 to 175°)", "O1, O2 and O3": "1 S at 1.44 to 1.46 Å", "N": "2 H at 1.03 and 1.04 Å (107° apart) and 2 C at 1.50 and 1.51 Å (C–N–C 118°)", "S": "3 O (1 at 1.44 and 2 at 1.46 Å) and 1 C at 1.84 Å", "F1, F2 and F3": "1 C at 1.33 to 1.34 Å"}, "lowest_mixture_of_other_formulas": [{"formula": "NH4HF2", "space_group": "Pmna", "share_of_atoms": 0.258, "formation_energy_eV_per_atom": -1.183, "structure_is_from": "the Materials Project"}, {"formula": "H2O", "space_group": "R-3", "share_of_atoms": 0.194, "formation_energy_eV_per_atom": -1.067, "structure_is_from": "the Materials Project"}, {"formula": "C", "share_of_atoms": 0.194}, {"formula": "CH4", "space_group": "I-43m", "share_of_atoms": 0.161, "formation_energy_eV_per_atom": -0.258, "structure_is_from": "the Materials Project"}, {"formula": "(H3O)F", "space_group": "Pnma", "share_of_atoms": 0.161, "formation_energy_eV_per_atom": -1.363, "structure_is_from": "the Materials Project"}, {"formula": "S", "share_of_atoms": 0.032}], "energy_above_that_mixture_meV_per_atom": 180}, "measured": ["Measured at 173 K: a = 7.907 Å, b = 8.817 Å, c = 8.921 Å, α = 90.96°, β = 93.39° and γ = 91.21° (Journal of Materials Chemistry C, 2014; COD 7233660). The relaxed volume is 7.8% smaller. In the measured cell, the relaxed fractional coordinates put the farthest atom 0.45 Å from its measured place. One C atom's 3 nearest F in the measured crystal lie at a mean of 1.31 Å, and in the relaxed one the same atoms lie at a mean of 1.34 Å. Either the calculation or the measurement may be at fault, since published coordinates are often much less sure than the cell.", "Measured: volume 10.01 Å³/atom (173 K, diffraction)."], "notes_on_the_results": {"notes": ["DFT reaches this structure both by itself and after a learned potential has taken the relaxation's first steps. No distortion of lower symmetry was looked for, except any that an order of spins or orbitals brings, so the crystal may be unstable against one.", "Its volume ends 8% smaller than in the measured structure from which it began. The calculation leaves out thermal and zero-point expansion.", "The strongest bonds, judged by their lengths, form separate C₆H₁₆N and CF₃SO₃ groups, and the shortest contact between those is H–O at 1.78 Å. Between atoms other than H it is O–N at 2.81 Å.", "No moments survive from a start with parallel spins.", "The band gap is indirect, from the zone-boundary point k = (0, 0, 0.5) to Γ. The least direct gap lies at Γ. Here k is in the reciprocal axes of the conventional cell."]}, "run_times": {"relaxation_and_ground_state": ["The learned potential PET-MAD, first guess at the structure, which DFT may not use (62 atoms): 38 s on 4 vCPUs (AMD EPYC).", "r²SCAN+rVV10 single point, 2 runs (62 atoms, 16 k-points, spin-polarised): 15 to 22 s each on 16 vCPUs.", "r²SCAN+rVV10 relaxation, 4 runs (62 atoms): from 17 s (12 k-points, 6 steps) to 44 s (16 k-points, 13 steps) on 16 vCPUs, summing to 1.8 min.", "r²SCAN+rVV10 single point with band energies, 2 runs (62 atoms, 16 k-points): 13 s (bands at 29 k-points) and 28 s (bands at 77 k-points) on 16 vCPUs (AMD EPYC).", "Together these used 51 vCPU-minutes."]}}